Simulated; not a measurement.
{"formula": "CuBSe2", "space_group": "I-42d", "property": "surface energy and band edges", "of": {"face": "(1 1 0)", "termination": "Se, with CuB at 0.17 Å beneath it as cut"}, "method": {"name": "r²SCAN on a slab, with HSE06 for the band edges that are marked so", "program": "dft", "known_error": "In our tests on ten faces, ionisation energies were on average 0.4 eV off in HSE06 and 0.8 in r²SCAN, and up to 1.1 and 1.7 too low (MgO), and seven faces' affinities 0.3 and 0.4 eV off on average, and up to 0.9 and 1.2; the surface energy is untested."}, "notes": ["The band edges are the crystal's own, and leave out the face's states in the gap.", "The cut breaks 5.5 B–Se (2.09 Å) and 5.5 Cu–Se (2.38 Å) bonds per nm², for the two new faces together.", "The slab is bare and stoichiometric. A learned potential (PET-OMat) chose its cut and starting positions, from which r²SCAN relaxed it, with its middle held. A reconstruction may have been missed.", "The remaining notes are on the crystal's structure and ground state.", "r²SCAN puts Cu's and Ag's filled d levels too high, so such a compound's gap is typically 0.6 to 1.1 eV too narrow, and can close."], "values": {"surface_energy_J_per_m2": 0.29, "ionisation_energy_eV": 4.89, "electron_affinity_eV": 3.17, "ionisation_energy_hse06_eV": 5.39, "electron_affinity_hse06_eV": 3.0, "gap_at_face_eV": 1.09, "empty_surface_states_below_conduction_bottom_eV": 0.63, "tensile_surface_stress_averaged_over_directions_N_per_m": 1.6, "outer_atoms_move_out_from_slab_middle_A": {"Se": 0.38}}, "structure": {"cell": {"a": 5.287, "c": 9.67}, "sites": [["Cu", "4a", 0, 0, 0], ["B", "4b", 0, 0, 0.5], ["Se", "8d", 0.2964, 0.25, 0.125]], "relaxed_in": "r²SCAN", "starting_structure": "a calculated one from the Materials Project", "slab": {"atoms": 40, "thickness_A": 18.7, "surface_cell": {"a": 6.11, "b": 6.11, "gamma": 104.6}}}, "ground_state": {"method": "r²SCAN", "program": "dft", "energy_above_hull_meV_per_atom": 42, "magnetic_order": "none"}, "run_times": {"this_property": ["The learned potential PET-OMat, first guess at the structure, which DFT may not use (8 atoms): 11 s on 4 vCPUs (Intel Xeon).", "The learned potential PET-OMat, screening and relaxations of candidate slabs, 3 runs (at most 128 atoms): from 63 s (1 face) to 5.4 min (13 faces) on 16 vCPUs (AMD EPYC), summing to 8.5 min.", "r²SCAN relaxation in a fixed cell, 6 runs (cell with vacuum): from 43 s (24 atoms, 9 k-points, 6 steps) to 14 min (72 atoms, 10 k-points, 6 steps) on 16 vCPUs (AMD EPYC), summing to 30 min.", "r²SCAN single point, 6 runs: from 5 s (8 atoms, 96 k-points) to 52 s (24 atoms, 16 k-points, cell with vacuum) on 4 vCPUs (AMD EPYC), summing to 2.2 min.", "r²SCAN single point, 7 runs (cell with vacuum): from 48 s (24 atoms, 16 k-points) to 5.7 min (72 atoms, 12 k-points) on 16 vCPUs, summing to 13 min.", "r²SCAN single point with band energies, 3 runs (cell with vacuum): from 1.9 min (40 atoms, 16 k-points, bands at 20 k-points) to 14 min (72 atoms, 12 k-points, bands at 18 k-points) on 16 vCPUs, summing to 19 min.", "r²SCAN single point with band energies (8 atoms, 75 k-points, bands at 1 k-point): 3 s on 4 vCPUs (AMD EPYC).", "HSE06 single point with band energies (8 atoms, 75 k-points, bands at 2 k-points): 39 s on 16 vCPUs (AMD EPYC).", "HSE06 single point, 2 runs (24 atoms, cell with vacuum): 3.2 min (4 k-points) and 4.1 min (6 k-points) on 16 vCPUs.", "HSE06 single point (48 atoms, 8 k-points, cell with vacuum): 40 min on 32 vCPUs (AMD EPYC).", "Together these used 43 vCPU-hours.", "These runs were for 3 cuts of its faces together."]}}